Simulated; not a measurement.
{"formula": "AuAlSn", "space_group": "P4/nmm", "property": "Bader charges", "method": {"name": "r²SCAN, with Bader's analysis of the density", "program": "our DFT code", "known_error": "In our tests on over 100 crystals, our DFT code's and VASP's mean charges of an element differed by 0.01 e in the median, and by about 0.3 e at most, in perchlorates, where our DFT code's match a calculation with all the electrons."}, "notes": ["A Bader charge is not an oxidation state: in a salt it's usually smaller, and in an alloy it also counts how the atoms share the space.", "Our own script averages the atoms' charges, and gives any maximum of the density on a bond between two like atoms of a non-metal or metalloid to those atoms.", "Electrons between the atoms, as in an electride, count as an atom's unless the density has a maximum there.", "The values leave out spin–orbit coupling.", "The remaining notes are on the crystal's structure and ground state.", "r²SCAN puts grey tin, the reference for Sn, about 0.1 eV per atom too far below white tin, the metal (against the real difference in Mehl et al., arXiv:2010.07168). So a metal's formation energy can be about 0.1 eV too high for each Sn atom, as our fit to measured intermetallics also finds, with a wide scatter. That changes its energy above the hull only where elemental Sn is a competing phase."], "structure": {"origin_choice": 2, "cell": {"a": 4.142, "c": 7.02}, "sites": [["Au", "2c", 0.25, 0.25, 0.2262], ["Al", "2a", 0.75, 0.25, 0], ["Sn", "2c", 0.25, 0.25, 0.6334]], "relaxed_in": "r²SCAN", "starting_structure": "a calculated one from the Alexandria database"}, "values": {"mean_charges_e": {"Au": -2.18, "Al": 1.8, "Sn": 0.38}, "mean_basin_volumes_Å3": {"Au": 29.2, "Al": 7.7, "Sn": 23.3}}, "ground_state": {"method": "r²SCAN", "program": "our DFT code", "energy_above_hull_meV_per_atom": 110, "magnetic_order": "none"}, "run_times": {"this_property": ["Our DFT code, r²SCAN single point with Bader charges (6 atoms, 720 k-points): 21 s on 4 vCPUs (Intel Xeon)."]}}